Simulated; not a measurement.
{"formula": "PbCr5Se8", "space_group": "C2/m", "property": "relaxed structure and formation energy", "method": {"name": "r²SCAN", "program": "dft", "known_error": "On magnetic metals in our tests, it missed measured formation enthalpies by 0.08 eV per atom and volumes by 2% on average. Its competing phases and elements may have used any of our builds. Put on one zero, their energies agreed within 0.13 meV per atom in nine of ten, but about one magnetic run in fifty ended in another state."}, "notes": ["A learned potential took the relaxation's first steps, and DFT finished it. No distortion of lower symmetry was looked for, except any that an order of spins or orbitals brings, so the crystal may be unstable against one.", "The values with spin–orbit coupling rest on a further run, with no atom moved and the spins started along c. All the others leave it out.", "The hull is built from a list of measured and predicted phases of these elements, in the same method. Most of those were relaxed by a learned potential and then loosely by DFT, which in a few left the potential's cell as it was.", "In our tests the cohesive energies of 22 transition metals missed by 0.4 eV per atom on average, and a compound carries its elements' errors in proportion.", "Without spin–orbit coupling, which lowers free atoms of Tl, Pb, Bi and Po, the cohesive energy is too high.", "The states at the Fermi level are averaged over about 0.1 eV.", "A label such as Cr1 counts that element's sites, in the structure's order.", "The formation energy is relative to fcc Pb, antiferromagnetic bcc Cr and trigonal Se.", "Our list of phases has no other structure of this formula, so none was compared.", "Without a U, r²SCAN can turn an insulating sulfide or selenide with moments into a metal, as r²SCAN did GaV₄S₈ in our tests, though most such metals had no gap in HSE06 either.", "r²SCAN can give a metal moments that are too large, or that the real one lacks, and can choose the wrong order.", "r²SCAN's large moments on Cr made several metals' volumes over 5% too large in our tests."], "caution": "Some of these results are doubtful; see the notes after them.", "structure": {"cell": {"a": 18.849, "b": 3.647, "c": 9.217, "beta": 104.8}, "sites": [["Pb", "2a", 0, 0, 0], ["Cr", "2c", 0, 0, 0.5], ["Cr", "4i", 0.2956, 0, 0.167], ["Cr", "4i", 0.3411, 0, 0.5205], ["Se", "4i", 0.086, 0, 0.3303], ["Se", "4i", 0.1696, 0, 0.9874], ["Se", "4i", 0.2387, 0, 0.6569], ["Se", "4i", 0.4244, 0, 0.3461]], "relaxed_in": "r²SCAN", "before_relaxation": {"source": "a calculated one from the Alexandria database", "space_group": "Cm", "cell": {"a": 19.277, "b": 3.679, "c": 8.949, "beta": 105.23}, "sites": [["Pb", "2a", 0, 0, 0], ["Cr", "2a", 0.1182, 0, 0.4938], ["Cr", "2a", 0.1663, 0, 0.8513], ["Cr", "2a", 0.4597, 0, 0.5224], ["Cr", "2a", 0.7583, 0, 0.1948], ["Cr", "2a", 0.8061, 0, 0.5569], ["Se", "2a", 0.0344, 0, 0.6804], ["Se", "2a", 0.2262, 0, 0.3772], ["Se", "2a", 0.2881, 0, 0.0338], ["Se", "2a", 0.3809, 0, 0.7119], ["Se", "2a", 0.5425, 0, 0.3396], ["Se", "2a", 0.6318, 0, 0.0182], ["Se", "2a", 0.6987, 0, 0.6792], ["Se", "2a", 0.8849, 0, 0.3709]]}}, "values": {"formation_energy_eV_per_atom": -0.799, "energy_above_hull_meV_per_atom": 9, "cohesive_energy_eV_per_atom": 3.69, "band_gap_eV": 0.0, "states_at_fermi_level_per_eV_per_atom": 0.19, "unenhanced_sommerfeld_coefficient_mJ_per_K2_per_mol_of_atoms": 0.45, "density_g_per_cm3": 5.96, "volume_Å3_per_atom": 21.88, "magnetic_order": "ferromagnetic", "kind_of_order_is_decided_in_this_method": true, "net_moment_μB_per_formula_unit": 15.22, "formation_energy_with_spin_orbit_eV_per_atom": -0.79, "band_gap_with_spin_orbit_eV": 0.0, "states_at_fermi_level_with_spin_orbit_per_eV_per_atom": 0.19, "dimensions_of_bonding": 3, "is_polar": false, "nearest_neighbours_Å": {"Cr–Se": 2.48, "Pb–Se": 3.06}, "neighbours": {"Pb": "4 Se (2 at 3.06 and 2 at 3.23 Å) and 2 Pb at 3.65 Å", "Cr1": "6 Se at 2.52 Å [CrSe₆ octahedron]", "Cr2 and Cr3": "6 Se at 2.48 to 2.65 Å [CrSe₆ octahedron, angles 86 to 96°]", "Se1 and Se2": "3 Cr at 2.48 to 2.52 Å and 1 Pb at 3.06 to 3.23 Å", "Se3": "5 Cr (1 at 2.56, 2 at 2.63 and 2 at 2.65 Å)", "Se4": "4 Cr (3 at 2.52 and 1 at 2.56 Å)"}, "shortest_distances_of_other_pairs_Å": {"Cr–Cr": 3.15}, "lowest_mixture_of_other_formulas": [{"formula": "Cr3Se4", "space_group": "C2/m", "share_of_atoms": 0.5, "formation_energy_eV_per_atom": -0.826, "structure_is_from": "the Materials Project"}, {"formula": "Cr2Se3", "space_group": "R-3", "share_of_atoms": 0.357, "formation_energy_eV_per_atom": -0.834, "structure_is_from": "the Materials Project"}, {"formula": "PbSe", "space_group": "Fm-3m", "share_of_atoms": 0.143, "formation_energy_eV_per_atom": -0.676, "structure_is_from": "the Materials Project"}], "energy_above_that_mixture_meV_per_atom": 9}, "notes_on_the_results": {"notes": ["The crystal's relaxation moved far from the starting structure.", "The crystal's relaxation began in space group Cm with 14 atoms in the primitive cell, and ended within 0.03 Å of the higher symmetry of space group C2/m.", "Through its 4 Se, Pb shares corners with 12 Cr. Through its 6 Se, Cr1 shares edges with 6 Cr, and corners with 2 Pb and 4 Cr (Cr–Se–Cr 132°). Through its 6 Se, Cr2 shares a face with 1 Cr, edges with 4 Cr, and corners with 3 Pb and 6 Cr (Cr–Se–Cr 130 to 132°). Through its 6 Se, Cr3 shares a face with 1 Cr, edges with 6 Cr, and corners with 2 Pb and 4 Cr (Cr–Se–Cr 130 to 132°)."]}, "run_times": {"relaxation_and_ground_state": ["The learned potential PET-OMat, first guess at the structure, which DFT may not use (14 atoms): 13 s on 4 vCPUs (Intel Xeon).", "r²SCAN single point (14 atoms, 40 k-points, spin-polarised): 57 s on 4 vCPUs (Intel Xeon).", "r²SCAN single point, 66 runs (spin-polarised): from 10 s (14 atoms, 120 k-points, light settings) to 6.8 min (56 atoms, 48 k-points, light settings) on 16 vCPUs, summing to 55 min.", "r²SCAN relaxation, 18 runs (spin-polarised): from 54 s (28 atoms, 72 k-points, 6 steps) to 21 min (56 atoms, 90 k-points, 4 steps) on 16 vCPUs, summing to 2.3 h.", "r²SCAN single point with band energies (14 atoms, 432 k-points, bands at 204 k-points, spin-polarised): 2.7 min on 16 vCPUs (Intel Xeon).", "r²SCAN single point with density of states (14 atoms, 80 k-points, 640-point k-mesh for the density of states, spin-polarised): 78 s on 16 vCPUs (Intel Xeon).", "r²SCAN+SOC single point with density of states (14 atoms, 80 k-points, 640-point k-mesh for the density of states): 4.3 min on 16 vCPUs (Intel Xeon).", "Together these used 54 vCPU-hours."]}}